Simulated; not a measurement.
{"formula": "Sr2ZnWO6", "space_group": "I4/m", "property": "lattice thermal conductivity", "of": {"temperature_K": 300}, "method": {"name": "harmonic phonons by finite displacements in r²SCAN", "program": "Our DFT code for the forces and phonopy 4.13 for the interpolation, with our own scripts for the force constants and sums", "known_error": "In our tests of r²SCAN, 11 of 136 crystals with a measured structure had an imaginary mode, and in 7 crystals whose lowest mode was at 20i to 73i cm⁻¹, VASP's lay within 9 cm⁻¹ of it."}, "notes": ["Wavevectors q are in the reciprocal axes of the conventional cell.", "The values leave out spin–orbit coupling.", "The remaining notes are on the crystal's structure and ground state.", "In a wide-gap oxide of Ti, V, Nb, Ta, Mo or W, the gap in r²SCAN is typically 0 to 15% below the measured edge of absorption, by our tests."], "structure": {"cell": {"a": 5.575, "c": 8.031}, "sites": [["Sr", "4d", 0, 0.5, 0.25], ["Zn", "2a", 0, 0, 0], ["W", "2b", 0, 0, 0.5], ["O", "4e", 0, 0, 0.2609], ["O", "8h", 0.2187, 0.3024, 0]], "relaxed_in": "r²SCAN", "starting_structure": "a calculated one from the Materials Project"}, "values": {"conductivity_W_per_m_K": null}, "ground_state": {"method": "r²SCAN", "program": "our DFT code", "energy_above_hull_meV_per_atom": 0, "magnetic_order": "none"}, "notes_on_the_results": {"notes": ["No conductivity was calculated, since the Boltzmann equation needs every phonon to be real.", "There are imaginary modes at 1 of the 5 wavevectors that were calculated. The lowest calculated mode is 18i cm⁻¹ at q = (1/4, 1/4, 0). It has 73% of its kinetic energy on O and 22% on Sr. O moves furthest. So the crystal would probably distort at 0 K, unless zero-point motion prevents it. Heat can make such a structure stable, which harmonic phonons can't show. The interpolation between the waves goes down to 37i cm⁻¹, which may be its own error."]}, "run_times": {"this_property": ["Our DFT code, r²SCAN single point, 13 runs (10 atoms, 128 k-points): 9 to 27 s each on 4 vCPUs (AMD EPYC), summing to 3.9 min.", "Our DFT code, r²SCAN single point, 43 runs: from 7 s (20 atoms, 64 k-points) to 40 s (40 atoms, 32 k-points) on 16 vCPUs (AMD EPYC), summing to 9.8 min.", "Our DFT code, r²SCAN DFPT permittivity and Born charges with their ground state (10 atoms, 4×4×4 k-mesh, further k-points of its own for the field's response): 22 s on 4 vCPUs (AMD EPYC).", "phonopy, phonon spectrum and thermal properties from given force constants (10 atoms): 4 s on 4 vCPUs (Intel Xeon).", "phonopy, phonon density of states from given force constants (10 atoms): 3 s on 4 vCPUs (Intel Xeon).", "Together these used 2.9 vCPU-hours."]}}